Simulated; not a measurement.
{"formula": "RbTlSnCl6", "space_group": "P-31c", "property": "orbital make-up of the electronic states", "method": {"name": "r²SCAN+rVV10, with Löwdin's projections of the states", "program": "our DFT code", "known_error": "In our tests on 61 crystals, our DFT code and VASP agreed within 0.05 eV on a centre and 1 point on a share nine times in ten, but another choice of orbitals often changes a share by 10 to 60% of itself, and typically moves a centre by 0.1 eV, or by 0.3 for an early metal's d and 0.7 for a metal's p."}, "notes": ["Our DFT code projects the states on free atoms' orbitals, made orthogonal by Löwdin's method, and our own script averages over energy, so counts and shares are approximate.", "A shell's centre is the mean energy of the middle 80% of its filled states, over all its element's atoms, and its marks are the means around their 10% and 90% points. Its count includes its share of the bonds, so a formally empty shell has one too.", "Energies are from the valence-band top, and states are counted down to −17 eV. A shell may have gaps between its marks, so its centre is a mean and needn't be a level. Weight in a distant band can pull a mark far out, and the centre too.", "The shares of the highest filled and the lowest empty state are means over any states that are degenerate with them. Those within 0.3 eV can differ, since a flatter band nearby can outweigh that state.", "The rest of the states lies in shells that aren't named, such as most elements' outer s, or in no orbital, as between the atoms. Most metals' empty p shells aren't projected on, so their neighbours' counts and shares take in part of that weight.", "These states are calculated without spin–orbit coupling, which would split Rb 4p, Sn 5p and Tl 6p.", "The remaining notes are on the crystal's structure and ground state.", "Without spin–orbit coupling, the gap in r²SCAN+rVV10 of a halide of Tl or Pb is typically about 10% too narrow."], "structure": {"cell": {"a": 7.779, "c": 10.906}, "sites": [["Rb", "2c", "1/3", "2/3", 0.25], ["Tl", "2b", 0, 0, 0], ["Sn", "2d", "2/3", "1/3", 0.25], ["Cl", "12i", 0.0794, 0.4054, 0.6206]], "relaxed_in": "r²SCAN+rVV10", "starting_structure": "a calculated one from the Alexandria database"}, "values": {"filled_shells": {"Rb 4p": {"electrons_per_atom": 6.0, "centre_eV": -8.78, "lower_mark_eV": -8.8, "upper_mark_eV": -8.7}, "Tl 6s": {"electrons_per_atom": 2.0, "centre_eV": -2.84, "lower_mark_eV": -4.3, "upper_mark_eV": -0.2}, "Tl 6p": {"electrons_per_atom": 0.7, "centre_eV": null, "lower_mark_eV": null, "upper_mark_eV": -1.2}, "Sn 5s": {"electrons_per_atom": 1.1, "centre_eV": -7.99, "lower_mark_eV": -14.8, "upper_mark_eV": -6.2}, "Sn 5p": {"electrons_per_atom": 1.8, "centre_eV": null, "lower_mark_eV": null, "upper_mark_eV": -2.9}, "Cl 3p": {"electrons_per_atom": 5.5, "centre_eV": -1.58, "lower_mark_eV": -3.7, "upper_mark_eV": -0.5}}, "shares_within_0.3_eV_of_the_valence_band_top_percent": {"Cl 3p": 78, "Tl 6s": 20, "the rest": 1}, "shares_within_0.3_eV_of_the_conduction_band_bottom_percent": {"Cl 3p": 44, "Sn 5s": 38, "Tl 6p": 9, "the rest": 9}, "shares_of_the_highest_filled_state_percent": {"Cl 3p": 76, "Tl 6s": 22, "Sn 5p": 1, "the rest": 1}, "shares_of_the_lowest_empty_state_percent": {"Cl 3p": 40, "Sn 5s": 37, "Tl 6p": 15, "the rest": 9}}, "ground_state": {"method": "r²SCAN+rVV10", "program": "our DFT code", "energy_above_hull_meV_per_atom": 92, "magnetic_order": "none"}, "notes_on_the_results": {"notes": ["Part of Tl 6p lies far down, among the s bands, which pull its lower mark down to −14.2 eV, and can pull its centre too, which comes out at −4.58 eV, so neither is given as a value.", "Part of Sn 5p lies far down, among the s bands, which pull its lower mark down to −14.1 eV, and can pull its centre too, which comes out at −7.04 eV, so neither is given as a value.", "The highest energy at which Rb 4p holds most of the states is −8.71 eV, and the next band begins 2.05 eV above that."]}, "run_times": {"this_property": ["Our DFT code, r²SCAN+rVV10 single point with density of states (18 atoms, 48 k-points, 405-point k-mesh for the density of states): 45 s on 16 vCPUs (Intel Xeon)."]}}